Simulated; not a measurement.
{"formula": "SrMo0.25Cr0.75O4", "space_group": "I4_1/a", "property": "random alloy", "of": {"alloy": "SrMo1-xCrxO4", "x": 0.75}, "method": {"name": "r²SCAN on a special quasirandom cell of 120 atoms, at 0 K and without the entropy of mixing; the gap is HSE06's without spin–orbit coupling, self-consistent on one k-point, plus what a dense mesh adds in the end members, and with degenerate band edges averaged", "program": "The DFT code, and icet 4.0 for the arrangement", "known_error": "We have no test on chromates, and in our tests on 35 oxides of other early transition metals with wide gaps, HSE06 lay 1.0 eV above the measured edge of absorption on average; in 15 alloys, mostly of tetrahedral semiconductors, its bowing was 0.2 eV off on average."}, "notes": ["A point with no name holds a band edge of an end member, and in the alloy may lie on a valley's slope.", "In our tests two codes' mixing energies differed by up to 1.3 meV per atom, which here would be 0.04 eV in the interaction parameter.", "The distances are means over each shared site's 4 nearest atoms.", "Our list of phases has no other structure of this formula, so none was compared.", "Coordinates of k are in the reciprocal axes of the conventional cell."], "structure": {"origin_choice": 2, "cell": {"a": 5.251, "c": 12.237}, "sites": [["Sr", "4a", 0, 0.25, 0.125], [{"Mo": 0.25, "Cr": 0.75}, "4b", 0, 0.25, 0.625], ["O", "16f", 0.1151, 0.0111, 0.7011]], "relaxed_in": "r²SCAN", "starting_structure": "one between the relaxed SrMoO4 and SrCrO4, both begun in the structure of SrMoO4, which is a measured one from the Crystallography Open Database"}, "values": {"band_gap_eV": 3.97, "band_gap_with_spin_orbit_eV": 3.97, "gap_type": "indirect", "valence_top_at": "near k = (0.21, 0.1, 0.01)", "conduction_bottom_at": "Γ", "least_direct_gap_eV": 4.03, "gaps_to_the_conduction_edge_at_other_points_eV": {"near k = (0.35, 0.54, 0)": 4.26}, "bowing_at_this_x_eV": 1.33, "end_members_gaps_in_this_structure_eV": {"SrMoO4": 5.25, "SrCrO4": 3.85}, "mixing_energy_meV_per_atom": 3.4, "interaction_parameter_eV_per_shared_site": 0.107, "formation_energy_eV_per_atom": -2.594, "density_g_per_cm3": 4.22, "volume_Å3_per_atom": 14.06, "volume_above_vegards_law_percent": 0.2, "mean_nearest_neighbour_distances_Å": {"Mo–O": 1.77, "Cr–O": 1.64}}, "ground_state": {"method": "r²SCAN", "program": "dft", "energy_above_hull_meV_per_atom": 14}, "notes_on_the_results": {"notes": ["The bowing is of the gap from near k = (0.21, 0.1, 0.01) to Γ, which is 5.33 eV in SrMoO4 and 3.85 in SrCrO4.", "Among measured and predicted phases the hull is of SrCrO4 (P2_1/c) and SrMoO4 (I4_1/a), and lies 11 meV per atom below the end members in this structure, from which the mixing energy is taken.", "The structure is the supercell's average, in SrMoO4's symmetry, and the atoms lie up to 0.13 Å from its sites. A learned potential took the relaxation's first steps, and DFT finished it.", "The formation energy is relative to fcc Sr (ferromagnetic in r²SCAN, unlike the real metal; the moments lower it by about 8 meV per atom), antiferromagnetic bcc Cr, bcc Mo and O₂ molecules."]}, "run_times": {"this_property": ["r²SCAN single point, 7 runs (12 atoms): from 5 s (75 k-points, spin-polarised) to 12 s (245 k-points) on 4 vCPUs (AMD EPYC), summing to 67 s.", "r²SCAN relaxation, 3 runs (12 atoms): from 5 s (75 k-points, 5 steps) to 11 s (75 k-points, 6 steps) on 4 vCPUs (AMD EPYC), summing to 26 s.", "r²SCAN relaxation (120 atoms, 2×2×2 k-mesh, 4 steps): 1.9 min on 16 vCPUs (AMD EPYC).", "r²SCAN single point with band energies, 8 runs (12 atoms): from 4 s (75 k-points, bands at 3 k-points) to 15 s (75 k-points, bands at 81 k-points) on 4 vCPUs (AMD EPYC), summing to 67 s.", "r²SCAN single point with band energies (120 atoms, 1 k-point, bands at 9 k-points): 50 s on 16 vCPUs (AMD EPYC).", "The learned potential PET-OMat, first guess at the structure, which DFT may not use (12 atoms): 11 s on 4 vCPUs (AMD EPYC).", "The learned potential PET-MAD, relaxations of the shaken end members, with the choice of their supercell (120 atoms): 92 s on 4 vCPUs (AMD EPYC).", "HSE06 single point with band energies, 4 runs (12 atoms, bands at 3 k-points): from 15 s (32 k-points) to 24 s (75 k-points) on 16 vCPUs (AMD EPYC), summing to 83 s.", "icet and the learned potential PET-MAD, search for a special quasirandom structure, and its relaxation to start DFT from (120 atoms): 70 s on 4 vCPUs (AMD EPYC).", "r²SCAN+SOC single point with band energies, 2 runs (12 atoms, 10 k-points, bands at 3 k-points): 12 to 13 s each on 4 vCPUs (AMD EPYC).", "HSE06 single point with unfolded bands (120 atoms, 1 k-point, bands at 3 k-points): 39 min on 16 vCPUs (AMD EPYC).", "Together these used 12 vCPU-hours.", "Its runs, timed or not, include those on its pure end members."]}}